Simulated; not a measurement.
{"formula": "Fe11O12", "space_group": "P-1", "property": "band gap and magnetic moments under pressure", "method": {"name": "r²SCAN+U (U = 2.5 eV on Fe), from cells of slightly less and more volume with the shape and atoms relaxed, at 0 K", "program": "dft", "known_error": "In our tests of r²SCAN on nine mostly stiff crystals without moments, the gap's dE/d ln V was on average 1.0 eV from the measured one and its dE/dP 7 meV per GPa, though a soft crystal's error per GPa can be many times that, and those tests say nothing of a magnet's slopes."}, "notes": ["The remaining notes are on the crystal's structure and ground state.", "In our tests on oxides, the gap in r²SCAN with a U missed measured ones by 0.5 eV on average, and was about as often too wide as too narrow.", "r²SCAN+U can choose the wrong magnetic order, or give one to a crystal that really has none."], "caution": "The crystal's structure or ground state is in some doubt; see the notes after the results.", "values": {"gap_slope_with_pressure_meV_per_GPa": -9.3, "gap_slope_with_log_volume_eV": 1.58, "least_direct_gap_slope_with_log_volume_eV": null, "log_moment_slope_with_log_volume": 0.12, "hydrostatic_bulk_modulus_GPa": 171}, "structure": {"cell": {"a": 6.153, "b": 6.776, "c": 6.714, "alpha": 72.2, "beta": 63.88, "gamma": 76.33}, "sites": [["Fe", "1a", 0, 0, 0], ["Fe", "2i", 0.0908, 0.3165, 0.1711], ["Fe", "2i", 0.1719, 0.6724, 0.3316], ["Fe", "2i", 0.2678, 0.9974, 0.4784], ["Fe", "2i", 0.3375, 0.3247, 0.6823], ["Fe", "2i", 0.4074, 0.6807, 0.8423], ["O", "2i", 0.0568, 0.6566, 0.0777], ["O", "2i", 0.0848, 0.9947, 0.2646], ["O", "2i", 0.2276, 0.3453, 0.4137], ["O", "2i", 0.2946, 0.6639, 0.5949], ["O", "2i", 0.3824, 0.9866, 0.7466], ["O", "2i", 0.4549, 0.358, 0.9158]], "relaxed_in": "r²SCAN+U (U = 2.5 eV on Fe)", "starting_structure": "a calculated one from the Materials Project"}, "ground_state": {"method": "r²SCAN+U", "program": "dft", "energy_above_hull_meV_per_atom": 40, "band_gap_eV": 1.35, "magnetic_order": "antiferromagnetic"}, "notes_on_the_results": {"notes": ["With 2% less and more volume (steps of 0.02 in ln V), and the shape and atoms relaxed, in the same magnetic order, the pressure changes by +3.57 and −3.26 GPa, which is a bulk modulus of 171 GPa. Each 1% of volume changes a by 0.32%, b by 0.29% and c by 0.35%, and the angles too.", "The r²SCAN+U gap changes by −32 meV when squeezed and by +32 meV when stretched, so dE/d ln V is 1.58 eV and dE/dP is −9.3 meV per GPa.", "The least direct gap is given no slope, since the cell folds the bands of a smaller one.", "The integral of the spin density's size, which is 1.87 μB per atom, changes by −0.24% when squeezed and by +0.23% when stretched, so d ln m/d ln V is 0.12.", "The remaining notes are on the crystal's structure and ground state.", "The lowest calculated mixture of competing phases rests on the fitted energy of Fe, with which that metal's compounds are usually off by 0.1 eV for each of its atoms, and seldom by over 0.3. Alloys and other metal-rich compounds of Fe are left out in r²SCAN+U, and one of them might lower the mixture."]}, "run_times": {"this_property": ["r²SCAN+U relaxation in a fixed cell, 9 runs (46 atoms, 100 k-points, spin-polarised): from 3.5 min (2 steps) to 15 min (7 steps) on 16 vCPUs (AMD EPYC), summing to 93 min.", "r²SCAN+U single point with band energies, 3 runs (46 atoms, 100 k-points, bands at 52 k-points, spin-polarised): 82 s to 1.9 min each on 16 vCPUs (AMD EPYC), summing to 5.1 min.", "Together these used 26 vCPU-hours."]}}